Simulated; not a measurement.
{"formula": "TiTe2", "space_group": "P-3m1", "property": "orbital make-up of the electronic states", "method": {"name": "r²SCAN+rVV10, with Löwdin's projections of the states", "program": "our DFT code", "known_error": "In our tests on 61 crystals, our DFT code and VASP agreed within 0.05 eV on a centre and 1 point on a share nine times in ten, but another choice of orbitals often changes a share by 10 to 60% of itself, and typically moves a centre by 0.1 eV, or by 0.3 for an early metal's d and 0.7 for a metal's p."}, "notes": ["Our DFT code projects the states on free atoms' orbitals, made orthogonal by Löwdin's method, and our own script averages over energy, so counts and shares are approximate.", "A shell's centre is the mean energy of the middle 80% of its filled states, over all its element's atoms, and its marks are the means around their 10% and 90% points. Its count includes its share of the bonds, so a formally empty shell has one too.", "Energies are from the Fermi level, and states are counted down to −17 eV. A shell may have gaps between its marks, so its centre is a mean and needn't be a level. Weight in a distant band can pull a mark far out, and the centre too.", "Densities of states are of both spins, and are converged to about 5%, except beside narrow peaks and in dips. Those at the Fermi level are averaged over about 0.1 eV, so beside a steep edge they take in its tail.", "The rest of the states lies in shells that aren't named, such as most elements' outer s, or in no orbital, as between the atoms. Most metals' empty p shells aren't projected on, so their neighbours' counts and shares take in part of that weight.", "These states are calculated without spin–orbit coupling, which would split Te 5p."], "caution": "The crystal's structure or ground state is in some doubt; see the notes after the results.", "values": {"filled_shells": {"Ti 3d": {"electrons_per_atom": 2.8, "centre_eV": -2.39, "lower_mark_eV": -5.8, "upper_mark_eV": -0.8}, "Te 5s": {"electrons_per_atom": 1.8, "centre_eV": -11.24, "lower_mark_eV": -12.1, "upper_mark_eV": -8.6}, "Te 5p": {"electrons_per_atom": 4.4, "centre_eV": -2.85, "lower_mark_eV": -4.7, "upper_mark_eV": -1.2}}, "states_at_the_fermi_level_per_eV_per_atom": 0.42, "mean_states_per_eV_per_atom_in_ranges_from_the_fermi_level": {"−1.5 to 0 eV": 0.45, "−0.3 to 0 eV": 0.26, "0 to 0.3 eV": 0.59, "0 to 1.5 eV": 1.18}, "shares_at_the_fermi_level_percent": {"Ti 3d": 71, "Te 5p": 25, "Te 5s": 1, "the rest": 4}, "states_at_the_fermi_level_per_eV_per_atom_of_its_element": {"Ti 3d": 0.88, "Te 5s": 0.007, "Te 5p": 0.15}}, "structure": {"cell": {"a": 3.78, "c": 6.622}, "sites": [["Ti", "1a", 0, 0, 0], ["Te", "2d", "1/3", "2/3", 0.2564]], "relaxed_in": "r²SCAN+rVV10", "starting_structure": "a measured one from the Crystallography Open Database"}, "ground_state": {"method": "r²SCAN+rVV10", "program": "our DFT code", "energy_above_hull_meV_per_atom": 0, "magnetic_order": "none"}, "notes_on_the_results": {"notes": ["Within 1.5 eV of the Fermi level the density of states, per eV and atom and averaged over about 0.1 eV, is highest (2.76) at +1.20 eV. Within 1.5 eV of the Fermi level it is lowest (0.21) at −0.30 eV.", "The remaining notes are on the crystal's structure and ground state.", "Only estimates put some other structures of this formula higher, so one may still be lower. They rest on stored DFT results in our DFT code's r²SCAN, shifted by a fit to the scale of our DFT code's r²SCAN+rVV10. Only the shift depends on structures that a learned potential relaxed."]}, "run_times": {"this_property": ["Our DFT code, r²SCAN+rVV10 single point with density of states (3 atoms, 726 k-points, 4,000-point k-mesh for the density of states): 15 s on 4 vCPUs (AMD EPYC)."]}}